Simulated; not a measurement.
{"formula": "SnAs3", "space_group": "R-3m", "property": "orbital make-up of the electronic states", "method": {"name": "r²SCAN, with Löwdin's projections of the states", "program": "our DFT code", "known_error": "In our tests on 61 crystals, our DFT code and VASP agreed within 0.05 eV on a centre and 1 point on a share nine times in ten, but another choice of orbitals often changes a share by 10 to 60% of itself, and typically moves a centre by 0.1 eV, or by 0.3 for an early metal's d and 0.7 for a metal's p."}, "notes": ["Our DFT code projects the states on free atoms' orbitals, made orthogonal by Löwdin's method, and our own script averages over energy, so counts and shares are approximate.", "A shell's centre is the mean energy of the middle 80% of its filled states, over all its element's atoms, and its marks are the means around their 10% and 90% points. Its count includes its share of the bonds, so a formally empty shell has one too.", "Energies are from the Fermi level, and states are counted down to −17 eV. A shell may have gaps between its marks, so its centre is a mean and needn't be a level. Weight in a distant band can pull a mark far out, and the centre too.", "Densities of states are of both spins, and are converged to about 5%, except beside narrow peaks and in dips. Those at the Fermi level are averaged over about 0.1 eV, so beside a steep edge they take in its tail.", "The rest of the states lies in shells that aren't named, such as most elements' outer s, or in no orbital, as between the atoms.", "These states are calculated without spin–orbit coupling, which would split Sn 5p."], "values": {"filled_shells": {"Sn 5s": {"electrons_per_atom": 1.6, "centre_eV": -6.92, "lower_mark_eV": -10.8, "upper_mark_eV": -1.9}, "Sn 5p": {"electrons_per_atom": 2.1, "centre_eV": -3.97, "lower_mark_eV": null, "upper_mark_eV": -1.0}, "As 4s": {"electrons_per_atom": 1.7, "centre_eV": -11.05, "lower_mark_eV": -14.0, "upper_mark_eV": -5.1}, "As 4p": {"electrons_per_atom": 3.3, "centre_eV": -3.68, "lower_mark_eV": -8.8, "upper_mark_eV": -1.4}}, "states_at_the_fermi_level_per_eV_per_atom": 0.22, "mean_states_per_eV_per_atom_in_ranges_from_the_fermi_level": {"−1.5 to 0 eV": 0.28, "−0.3 to 0 eV": 0.22, "0 to 0.3 eV": 0.25, "0 to 1.5 eV": 0.26}, "shares_at_the_fermi_level_percent": {"As 4p": 50, "Sn 5p": 25, "Sn 5s": 15, "As 4s": 7, "the rest": 3}, "states_at_the_fermi_level_per_eV_per_atom_of_its_element": {"Sn 5s": 0.13, "Sn 5p": 0.22, "As 4s": 0.021, "As 4p": 0.15}}, "structure": {"cell": {"a": 7.815, "c": 11.076}, "sites": [["Sn", "6c", 0, 0, 0.2415], ["As", "18h", 0.1579, 0.8421, 0.5548]], "relaxed_in": "r²SCAN", "starting_structure": "a calculated one, made by putting other elements into a structure from the Materials Project or the Crystallography Open Database and relaxing it with the learned potential PET-OMat"}, "ground_state": {"method": "r²SCAN", "program": "our DFT code", "energy_above_hull_meV_per_atom": 0, "magnetic_order": "none"}, "notes_on_the_results": {"notes": ["Part of Sn 5p lies far down, among the s bands, which pull its lower mark down to −11.6 eV, so that isn't given as a value.", "Within 1.5 eV of the Fermi level the density of states, per eV and atom and averaged over about 0.1 eV, is highest (0.64) at the lower end of that range. Within 1.5 eV of the Fermi level it is lowest (0.16) at +1.00 eV."]}, "run_times": {"this_property": ["Our DFT code, r²SCAN single point with density of states (8 atoms, 6×6×6 k-mesh, 12×12×12 k-mesh for the density of states): 14 s on 16 vCPUs (AMD EPYC)."]}}